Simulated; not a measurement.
{"formula": "PdTiSe4", "space_group": "P2/m", "property": "band gap", "method": {"name": "HSE06, without phonons or spin–orbit coupling", "program": "dft", "known_error": "In our tests HSE06 closed several narrow gaps, of up to 0.3 eV, and an optical one of 0.75 eV. A zero can also be false where the real crystal has a lower symmetry."}, "notes": ["The calculation keeps the crystal's symmetry, so it could miss a gap that needs orbitals or charges to order, or atoms to pair."], "values": {"band_gap_eV": 0.0}, "structure": {"cell": {"a": 6.048, "b": 3.595, "c": 6.467, "beta": 107.94}, "sites": [["Pd", "1a", 0, 0, 0], ["Ti", "1e", 0.5, 0.5, 0], ["Se", "2m", 0.2552, 0, 0.7526], ["Se", "2n", 0.2385, 0.5, 0.2417]], "relaxed_in": "r²SCAN+rVV10", "starting_structure": "a calculated one from the Alexandria database"}, "ground_state": {"method": "r²SCAN+rVV10", "program": "dft", "energy_above_hull_meV_per_atom": 72, "band_gap_eV": 0.0, "magnetic_order": "none"}, "notes_on_the_results": {"notes": ["The valence and conduction bands overlap, by at least 0.49 eV."]}, "run_times": {"this_property": ["HSE06 single point with band energies (6 atoms, 120 k-points, bands at 5 k-points): 34 s on 16 vCPUs (Intel Xeon).", "HSE06 single point (6 atoms, 120 k-points): 22 s on 16 vCPUs (Intel Xeon).", "Together these used 15 vCPU-minutes."]}}